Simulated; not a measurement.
{"formula": "La2Mn3Sb3O14", "space_group": "C2/m", "property": "magnetic ordering temperature, exchange couplings and magnons", "method": {"name": "r²SCAN+U (U = 1.7 eV on Mn) fit to collinear orders' energies, with a classical Monte Carlo", "program": "The DFT code and UppASD 6.0.2", "known_error": "On oxides and fluorides with a U it was mostly too low, and came within a quarter of the measured ordering temperature for 7 of 9 in our first test but only 1 of 11 in a second, where it gave 0.1 to 2 times the measured one, and it was far too high for a ferromagnetic iodide."}, "notes": ["These values belong to the calculated collinear order, which may well not be the real one, and another order would have others.", "The couplings are from the energies of collinear orders, with the relaxed crystal held. 25 runs were made, in cells of up to 44 atoms. The k-meshes have 18 to 36 points.", "The model leaves out anisotropy, which can hold a collinear order against a small gain.", "The Curie–Weiss temperature is much rougher than an ordering temperature, and can have the wrong sign where couplings compete.", "A coupling's neighbours are the number of such pairs that an atom of its first site has, on average.", "With a U the couplings and magnons may still be too strong. Classical spins order too low, which can hide that in the temperature.", "An element's sites are numbered as they come in the structure.", "The values leave out spin–orbit coupling.", "The remaining notes are on the crystal's structure and ground state.", "In our tests on oxides of divalent Mn or Ni, the gap in r²SCAN with a U was mostly too narrow, by up to 1.8 eV.", "r²SCAN+U can choose the wrong magnetic order, or give one to a crystal that really has none."], "caution": "Some of these results are doubtful; see the notes after them.", "values": {"curie_temperature_K": null, "mean_field_temperature_K": null, "curie_weiss_temperature_K": -15, "model_keeps_the_order": false, "magnon_bandwidth_meV": null, "mean_spins_with_what_they_induce_μB": {"Mn1": 4.0, "Mn2": 5.0}, "chief_couplings": [{"pair": "Mn1–Mn2", "distance_Å": 3.68, "neighbours": 4, "spins": "half opposed", "J_meV": 0.23}, {"pair": "Mn1–Mn2", "distance_Å": 6.31, "neighbours": 4, "spins": "half opposed", "J_meV": -0.13}, {"pair": "Mn1–Mn2", "distance_Å": 6.38, "neighbours": 4, "spins": "half opposed", "J_meV": -0.03}, {"pair": "Mn2–Mn2", "distance_Å": 3.68, "neighbours": 2, "spins": "opposed", "J_meV": -2.3}, {"pair": "Mn2–Mn2", "distance_Å": 6.34, "neighbours": 2, "spins": "opposed", "J_meV": 0.02}, {"pair": "Mn2–Mn2", "distance_Å": 6.37, "neighbours": 2, "spins": "opposed", "J_meV": 0.01}, {"pair": "Mn2–Mn2", "distance_Å": 7.27, "neighbours": 2, "spins": "parallel", "J_meV": -0.15}, {"pair": "Mn2–Mn2", "distance_Å": 7.33, "neighbours": 2, "spins": "parallel", "J_meV": -0.1}, {"pair": "Mn2–Mn2", "distance_Å": 7.33, "neighbours": 2, "spins": "parallel", "J_meV": -0.03}, {"pair": "Mn2–Mn2", "distance_Å": 7.36, "neighbours": 4, "spins": "parallel", "J_meV": -0.02}, {"pair": "Mn2–Mn2", "distance_Å": 7.36, "neighbours": 2, "spins": "parallel", "J_meV": -0.01}, {"pair": "Mn1–Mn1", "distance_Å": 7.27, "neighbours": 2, "spins": "parallel", "J_meV": -0.14}, {"pair": "Mn1–Mn1", "distance_Å": 7.33, "neighbours": 4, "spins": "parallel", "J_meV": -0.16}, {"pair": "Mn1–Mn1", "distance_Å": 7.36, "neighbours": 2, "spins": "parallel", "J_meV": -0.09}, {"pair": "Mn1–Mn1", "distance_Å": 7.36, "neighbours": 4, "spins": "parallel", "J_meV": 0.09}]}, "structure": {"cell": {"a": 12.683, "b": 7.364, "c": 7.272, "beta": 124.67}, "sites": [["La", "2a", 0, 0, 0], ["La", "2c", 0, 0, 0.5], ["Mn", "2b", 0, 0.5, 0], ["Mn", "4f", 0.25, 0.25, 0.5], ["Sb", "2d", 0, 0.5, 0.5], ["Sb", "4e", 0.25, 0.25, 0], ["O", "4i", 0.1452, 0, 0.398], ["O", "4i", 0.1749, 0, 0.9169], ["O", "4i", 0.4321, 0, 0.6849], ["O", "8j", 0.1241, 0.3005, 0.6731], ["O", "8j", 0.1287, 0.2908, 0.076]], "relaxed_in": "r²SCAN+U (U = 1.7 eV on Mn)", "starting_structure": "a calculated one from the Materials Project"}, "ground_state": {"method": "r²SCAN+U", "program": "dft", "energy_above_hull_meV_per_atom": 46, "magnetic_order": "ferrimagnetic", "kind_of_order_is_decided_in_this_method": false}, "notes_on_the_results": {"notes": ["They are fitted to E = −Σ J e·e over pairs of unit vectors, so a positive J favours parallel spins. There are 16 couplings, out to 7.4 Å, which take in those of longer bonds. The fit misses the energies by 0.01 meV per spin, where those energies span 3.5 meV per spin. One of the orders lies 0.38 meV per spin below the calculated order.", "All of one atom's couplings add up to: Mn1 −0.73, Mn2 +3.89 meV. In such a sum each counts as positive where it favours this order. In the model, parallel spins lie 2.9 meV per spin above this order, with the structure held.", "Cooled in UppASD, the model ends in a spiral or canted state, 0.71 meV per spin below this order. That gain is 37.6% of the cooled state's energy. In that state the Mn2–Mn2 pairs at 7.27 Å that are parallel in this order have a mean cosine of −1.00, and the Mn1–Mn1 pairs at 7.33 Å that are parallel in this order have a mean cosine of −1.00.", "In a classical Monte Carlo (UppASD) the cooled state orders at 7.3 K, against 20 K in mean field. Since that state isn't the collinear order that was calculated, neither of its temperatures is given as a value. In a ferrimagnet the Curie–Weiss temperature describes only the susceptibility far above the transition, and says little about the transition itself.", "With the same couplings, quantum spins that all had one S would have mean-field and Curie–Weiss temperatures (S + 1)/S times as large as these classical ones. But the model's moments differ in size, and if the real spins do too, no such factor holds.", "The remaining notes are on the crystal's structure and ground state.", "The magnetic order is undecided, since the lowest states are too close to rank with confidence.", "The gap depends on the order: in r²SCAN+U and on the same k-points, another state, with opposed spins and no net moment, has a gap that is 0.16 eV wider."]}, "run_times": {"this_property": ["r²SCAN+U single point, 23 runs (spin-polarised): from 11 s (22 atoms, 36 k-points) to 30 s (44 atoms, 18 k-points) on 16 vCPUs (AMD EPYC), summing to 6.7 min.", "r²SCAN+U single point, 2 runs (22 atoms, 36 k-points, spin-polarised): 23 to 24 s each on 4 vCPUs (AMD EPYC).", "UppASD, classical Heisenberg Monte Carlo temperature scan with the model's ground state (3 spins and 36 couplings per cell, supercells of some thousands of spins): 21 s on 16 vCPUs (Intel Xeon).", "Together these used 1.9 vCPU-hours."]}}